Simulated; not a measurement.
{"formula": "CaThN2", "space_group": "I4_1/amd", "property": "relaxed structure and formation energy", "method": {"name": "r²SCAN", "program": "our DFT code", "known_error": "On compounds other than oxides and halides in our tests, it missed measured formation enthalpies by 0.06 eV per atom and volumes by 1.6% on average. Its competing phases and elements may have used any of our builds. Put on one zero, their energies agreed within 0.13 meV per atom in nine of ten, but about one magnetic run in fifty ended in another state."}, "notes": ["A learned potential took the relaxation's first steps, and DFT finished it. No distortion of lower symmetry was looked for, except any that an order of spins or orbitals brings, so the crystal may be unstable against one.", "The values with spin–orbit coupling rest on a further run, with no atom moved. All the others leave it out. In our tests on ThN and ThTe, the coupling raised the formation energy by 0.01 eV per atom in our DFT code, but by 0.06 and 0.03 in VASP.", "The hull is built from a list of measured and predicted phases of these elements, in the same method. Most of those were relaxed by a learned potential and then loosely by DFT, which in a few left the potential's cell as it was.", "In our tests the cohesive energies of Th to Cm missed by up to 1 eV per atom.", "The formation energy is relative to fcc Ca, fcc Th and N₂ molecules.", "Thorium has no stable isotope, so this crystal is radioactive.", "The gap in r²SCAN is typically 20 to 30% too narrow, by our tests.", "With spin–orbit coupling a gap in r²SCAN is usually too narrow, so it needn't be nearer the real one than the gap without."], "structure": {"origin_choice": 2, "cell": {"a": 5.021, "c": 10.628}, "sites": [["Ca", "4a", 0, 0.75, 0.125], ["Th", "4b", 0, 0.25, 0.375], ["N", "8e", 0, 0.25, 0.1444]], "relaxed_in": "r²SCAN", "before_relaxation": {"source": "a calculated one from the Open Quantum Materials Database", "space_group": "I4_1/amd", "origin_choice": 2, "cell": {"a": 5.003, "c": 10.67}, "sites": [["Ca", "4a", 0, 0.75, 0.125], ["Th", "4b", 0, 0.25, 0.375], ["N", "8e", 0, 0.25, 0.146]]}}, "values": {"formation_energy_eV_per_atom": -1.642, "energy_above_hull_meV_per_atom": 0, "cohesive_energy_eV_per_atom": 6.04, "band_gap_eV": 1.28, "gap_is_direct": false, "least_direct_gap_eV": 1.33, "density_g_per_cm3": 7.44, "volume_Å3_per_atom": 16.74, "magnetic_order": "none", "formation_energy_with_spin_orbit_eV_per_atom": -1.644, "band_gap_with_spin_orbit_eV": 0.94, "least_direct_gap_with_spin_orbit_eV": 1.03, "dimensions_of_bonding": 3, "is_polar": false, "nearest_neighbours_Å": {"Th–N": 2.45, "Ca–N": 2.52}, "neighbours": {"Ca": "6 N (4 at 2.52 and 2 at 2.86 Å) [CaN₆ octahedron, uneven bonds, angles 85 to 95°]", "Th": "6 N (2 at 2.45 and 4 at 2.52 Å), 8 Ca (4 at 3.55 and 4 at 3.66 Å) and 4 Th at 3.66 Å [ThN₆ octahedron, angles 85 to 95°]", "N": "3 Th (1 at 2.45 and 2 at 2.52 Å) and 3 Ca (2 at 2.52 and 1 at 2.86 Å)"}, "shortest_distances_of_other_pairs_Å": {"Ca–Ca": 3.66}, "lowest_mixture_of_other_formulas": [{"formula": "Th3N4", "space_group": "R-3m", "share_of_atoms": 0.583, "formation_energy_eV_per_atom": -1.84, "structure_is_from": "the Materials Project"}, {"formula": "Ca3N2", "space_group": "Ia-3", "share_of_atoms": 0.417, "formation_energy_eV_per_atom": -0.953, "structure_is_from": "the Materials Project"}], "energy_above_that_mixture_meV_per_atom": -172}, "notes_on_the_results": {"notes": ["Through its 6 N, Ca shares edges with 4 Ca and 8 Th, and corners with 4 Ca (Ca–N–Ca 171°) and 2 Th. Through its 6 N, Th shares edges with 8 Ca and 4 Th, and corners with 2 Ca and 4 Th (Th–N–Th 171°).", "Another structure of this formula, one built by analogy with a form of BaThN₂, in space group P6_3/mmc, lies 66 meV per atom above the crystal.", "The relaxed crystal is itself among the listed phases, one from OQMD.", "No moments survive from a start with parallel spins.", "The band gap is indirect, from a point near k = (0, 0, 0.55) to Γ. The least direct gap lies at Γ. Here k is in the reciprocal axes of the conventional cell."]}, "run_times": {"relaxation_and_ground_state": ["The learned potential PET-MAD, first guess at the structure, which DFT may not use (8 atoms): 11 s on 4 vCPUs (Intel Xeon).", "Our DFT code, r²SCAN single point, 3 runs (8 atoms): from 10 s (75 k-points, spin-polarised) to 11 s (288 k-points) on 4 vCPUs (Intel Xeon), summing to 31 s.", "Our DFT code, r²SCAN relaxation (8 atoms, 75 k-points, 6 steps): 12 s on 4 vCPUs (Intel Xeon).", "Our DFT code, r²SCAN single point with band energies, 3 runs (8 atoms, 75 k-points): from 8 s (bands at 5 k-points) to 12 s (bands at 55 k-points) on 4 vCPUs (Intel Xeon), summing to 29 s.", "Our DFT code, r²SCAN+SOC single point with band energies (8 atoms, 75 k-points, bands at 10 k-points): 14 s on 4 vCPUs (Intel Xeon).", "Our DFT code, r²SCAN+SOC single point with band energies (8 atoms, 75 k-points, with a search for the band edges over many further k-points): 18 s on 16 vCPUs (Intel Xeon).", "Together these used 11 vCPU-minutes."]}}